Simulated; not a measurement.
{"formula": "RhBr2Cl", "space_group": "Fddd", "property": "effective masses", "method": {"name": "r²SCAN+rVV10 without spin–orbit coupling or phonons, as the bare bands' conductivity masses, averaged over each edge's carriers at 300 K", "program": "The DFT code and BoltzTraP2 26.3.1"}, "notes": ["A carrier's mass is the harmonic mean over directions.", "The distance to the next band is the least at one k-point, among the states within 0.1 eV of the edge.", "Coordinates of k are in the reciprocal axes of the conventional cell.", "The remaining notes are on the crystal's structure and ground state.", "In our tests on compounds of Rh, Ir, Pd, Pt or Au with oxygen or a halogen, the gap in r²SCAN+rVV10 was typically 30 to 50% narrower than HSE06's, which may itself be too wide."], "caution": "Some of these results are doubtful; see the notes after them.", "values": {"electron_mass_mₑ": 3.0, "electron_masses_by_direction_mₑ": {"along a": 1.9, "along b": 3.0, "along c": 7.0}, "electron_density_of_states_mass_mₑ": 8.2, "effective_density_of_conduction_states_at_300_K_per_cm3": 5.9e+20, "conduction_bottom_at": "near k = (0, 0.93, 0)", "distance_to_the_next_conduction_band_eV": 0.0, "hole_mass_mₑ": 4.3, "hole_masses_by_direction_mₑ": {"along c": 3.5, "along b": 3.8, "along a": 6.8}, "hole_density_of_states_mass_mₑ": 6.5, "effective_density_of_valence_states_at_300_K_per_cm3": 4.2e+20, "valence_top_at": "near k = (0.17, 1, 1)", "distance_to_the_next_valence_band_eV": 0.0}, "structure": {"origin_choice": 2, "cell": {"a": 7.282, "b": 10.23, "c": 21.11}, "sites": [["Rh", "16g", 0.125, 0.125, 0.0429], ["Br", "32h", 0.1173, 0.3676, 0.2112], ["Cl", "16e", 0.3459, 0.125, 0.125]], "relaxed_in": "r²SCAN+rVV10", "starting_structure": "a calculated one, made by putting other elements into a structure from the Materials Project or the Crystallography Open Database and relaxing it with the learned potential PET-OMat"}, "ground_state": {"method": "r²SCAN+rVV10", "program": "dft", "energy_above_hull_meV_per_atom": 0, "magnetic_order": "none"}, "notes_on_the_results": {"on_the_method": {"known_error": "We have no test on bands as narrow as its holes', whose masses depend strongly on the functional, and whose real carriers often hop as small polarons."}}, "run_times": {"this_property": ["r²SCAN+rVV10 single point with band energies, 5 runs (16 atoms, 32 k-points): from 10 s (bands at 30 k-points) to 37 s (bands at 320 k-points) on 16 vCPUs, summing to 2.2 min.", "r²SCAN+rVV10 single point with band energies (16 atoms, 32 k-points, bands at 1 k-point): 11 s on 4 vCPUs (AMD EPYC).", "BoltzTraP2, band interpolation and Boltzmann transport (16 atoms, 16 bands, 445 irreducible k-points): 7 s on 4 vCPUs (Intel Xeon).", "Together these used 37 vCPU-minutes."]}}